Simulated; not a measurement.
{"formula": "Hg5Re2O10", "space_group": "P2_1/c", "property": "spin–orbit splittings at the band edges", "method": {"name": "r²SCAN with spin–orbit coupling", "program": "dft", "known_error": "In our tests on 11 semiconductors with no atom heavier than tellurium, r²SCAN's split-off energies were typically 5% under the measured ones (in Carrier and Wei, arXiv:cond-mat/0403409), while its gaps are usually too narrow, and its spin splittings have had only one test against measurement (Sakano et al., arXiv:1205.3005)."}, "notes": ["The bands, and so the gap, were made self-consistent with spin–orbit coupling, with no atom moved.", "The crystal has an inversion, which with time reversal keeps every level twofold, so no band's spins are split.", "Coordinates of k are in the reciprocal axes of the conventional cell.", "The remaining notes are on the crystal's structure and ground state.", "The gap in r²SCAN+rVV10 is typically 20 to 30% too narrow, by our tests."], "structure": {"cell": {"a": 6.46, "b": 11.593, "c": 7.851, "beta": 98.54}, "sites": [["Hg", "2a", 0, 0, 0], ["Hg", "4e", 0.3819, 0.2198, 0.1625], ["Hg", "4e", 0.4917, 0.5874, 0.6983], ["Re", "4e", 0.1081, 0.6544, 0.0272], ["O", "4e", 0.0389, 0.5739, 0.8422], ["O", "4e", 0.1069, 0.1735, 0.3689], ["O", "4e", 0.1886, 0.7106, 0.4695], ["O", "4e", 0.3056, 0.0504, 0.0581], ["O", "4e", 0.3164, 0.5907, 0.1591]], "relaxed_in": "r²SCAN+rVV10", "starting_structure": "a calculated one from the Materials Project"}, "values": {"r²SCAN_gap_without_the_coupling_eV": 1.81, "r²SCAN_gap_with_the_coupling_eV": 1.81, "valence_top_at": "zone-boundary point k = (0.5, 0, 0)", "conduction_bottom_at": "Γ", "valence_spin_splitting_meV": 0, "valence_spin_splitting_coefficient_α_eV_Å": 0, "conduction_spin_splitting_meV": 0, "conduction_spin_splitting_coefficient_α_eV_Å": 0}, "ground_state": {"method": "r²SCAN+rVV10", "program": "dft", "energy_above_hull_meV_per_atom": 0, "magnetic_order": "none"}, "notes_on_the_results": {"notes": ["Without the coupling, neither edge is a threefold level that lies clear of the other bands, so no split-off energy is given."]}, "run_times": {"this_property": ["r²SCAN single point (34 atoms, 18 k-points): 22 s on 4 vCPUs (AMD EPYC).", "r²SCAN single point (34 atoms, 72 k-points): 21 s on 16 vCPUs (AMD EPYC).", "r²SCAN single point with band energies, 3 runs (34 atoms, 18 k-points): from 11 s (bands at 10 k-points) to 29 s (bands at 75 k-points) on 16 vCPUs (AMD EPYC), summing to 58 s.", "r²SCAN+SOC single point with band energies (34 atoms, 18 k-points, with a search for the band edges over many further k-points): 45 s on 16 vCPUs (AMD EPYC).", "Together these used 35 vCPU-minutes."]}}